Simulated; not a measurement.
{"series": "Ions by the loss of O from Nb(O)X, in the gas", "what_changes": "the ligand X", "about": "These values are gathered from the members' own records, and the series may have further members that aren't given here. A pair of members is compared in the methods that have both. The methods disagree on it if two put it in opposite orders, each by more than any stated margin, and it's otherwise too close to tell if one is within that margin. Signs are counted likewise. A percentage is null where the mean size is within the margin. Agreement between methods doesn't show that they're right.", "quantities": [{"quantity": "the threshold at 0 K of dissociative attachment, with the electron on what is lost, in eV", "methods_and_checks": ["A threshold is the least energy that an electron has to bring for the parts at rest, with no barrier or resonance calculated, and a negative one means that the step gives out energy. Single points in PySCF, in a triple-zeta basis with diffuse functions (quadruple zeta for CCSD(T)), on ωB97X-D3(BJ) structures, with a shared spin–orbit shift and, unless the value is vertical, zero-point energy. A member may never have been made. Each ion has the lowest form that any start reached. Other isomers weren't searched for, and may lie lower. Thresholds of attachment aren't checked against measurements."], "members": [{"member": "e⁻ + Nb(O)H → NbH + O⁻ (X = H)", "ωB97M-V": 6.02, "PBE0-D3(BJ)": 5.99, "r²SCAN-D4": 6.11, "B2GP-PLYP-D3(BJ)": 6.42, "CCSD(T)": 6.37}, {"member": "e⁻ + Nb(O)Me → NbMe + O⁻ (X = Me)", "note": "ωB97M-V is 0.36 eV from CCSD(T) for this value, so the main value is unsure.", "ωB97M-V": 6.01, "PBE0-D3(BJ)": 5.98, "r²SCAN-D4": 6.13, "B2GP-PLYP-D3(BJ)": 6.43, "CCSD(T)": 6.36}, {"member": "e⁻ + NbOF → NbF + O⁻ (X = F)", "ωB97M-V": 5.88, "PBE0-D3(BJ)": 5.89, "r²SCAN-D4": 6.05, "B2GP-PLYP-D3(BJ)": 6.32, "CCSD(T)": 6.23}, {"member": "e⁻ + NbOCl → NbCl + O⁻ (X = Cl)", "ωB97M-V": 5.94, "PBE0-D3(BJ)": 5.92, "r²SCAN-D4": 6.05, "B2GP-PLYP-D3(BJ)": 6.35, "CCSD(T)": 6.28}, {"member": "e⁻ + NbOBr → NbBr + O⁻ (X = Br)", "ωB97M-V": 5.95, "PBE0-D3(BJ)": 5.92, "r²SCAN-D4": 6.04, "B2GP-PLYP-D3(BJ)": 6.34, "CCSD(T)": 6.29}, {"member": "e⁻ + NbO(NH2) → Nb(NH2) + O⁻ (X = NH2, amido)", "ωB97M-V": 5.74, "PBE0-D3(BJ)": 5.67, "r²SCAN-D4": 5.83, "B2GP-PLYP-D3(BJ)": 6.15, "CCSD(T)": 6.07}, {"member": "e⁻ + NbO(OH) → Nb(OH) + O⁻ (X = OH, hydroxo)", "ωB97M-V": 5.91, "PBE0-D3(BJ)": 5.87, "r²SCAN-D4": 6.03, "B2GP-PLYP-D3(BJ)": 6.33, "CCSD(T)": 6.24}, {"member": "e⁻ + NbO(OMe) → Nb(OMe) + O⁻ (X = OMe, methoxo)", "ωB97M-V": 5.94, "PBE0-D3(BJ)": 5.9, "r²SCAN-D4": 6.04, "B2GP-PLYP-D3(BJ)": 6.36, "CCSD(T)": 6.27}], "agreement": {"margin": 0.05, "all methods": {"on_each_member's_sign": {"agree": 8, "disagree": 0}, "on_each_pair's_order": {"agree": 17, "disagree": 0, "too_close_to_tell": 11}}, "PBE0-D3(BJ) against ωB97M-V": {"on_each_member's_sign": {"agree": 8, "disagree": 0}, "on_each_pair's_order": {"agree": 17, "disagree": 0, "too_close_to_tell": 11}, "mean_difference": -0.0312, "mean_absolute_difference_as_percent_of_the_mean_size": 0.6, "mean_absolute_difference_in_changes_between_members_as_percent_of_their_mean_size": 25.3}, "r²SCAN-D4 against ωB97M-V": {"on_each_member's_sign": {"agree": 8, "disagree": 0}, "on_each_pair's_order": {"agree": 17, "disagree": 0, "too_close_to_tell": 11}, "mean_difference": 0.111, "mean_absolute_difference_as_percent_of_the_mean_size": 1.9, "mean_absolute_difference_in_changes_between_members_as_percent_of_their_mean_size": 29.7}, "B2GP-PLYP-D3(BJ) against ωB97M-V": {"on_each_member's_sign": {"agree": 8, "disagree": 0}, "on_each_pair's_order": {"agree": 17, "disagree": 0, "too_close_to_tell": 11}, "mean_difference": 0.414, "mean_absolute_difference_as_percent_of_the_mean_size": 7.0, "mean_absolute_difference_in_changes_between_members_as_percent_of_their_mean_size": 17.9}, "CCSD(T) against ωB97M-V": {"on_each_member's_sign": {"agree": 8, "disagree": 0}, "on_each_pair's_order": {"agree": 18, "disagree": 0, "too_close_to_tell": 10}, "mean_difference": 0.34, "mean_absolute_difference_as_percent_of_the_mean_size": 5.7, "mean_absolute_difference_in_changes_between_members_as_percent_of_their_mean_size": 11.0}}}, {"quantity": "the threshold at 0 K of dissociative ionisation, in eV", "methods_and_checks": ["A threshold is the least energy that an electron has to bring for the parts at rest, with no barrier or resonance calculated, and a negative one means that the step gives out energy. Single points in PySCF, in a triple-zeta basis with diffuse functions (quadruple zeta for CCSD(T)), on ωB97X-D3(BJ) structures, with a shared spin–orbit shift and, unless the value is vertical, zero-point energy. A member may never have been made. Each ion has the lowest form that any start reached. Other isomers weren't searched for, and may lie lower. The check that follows covers only the members that are marked as within it. On 16 measured thresholds of dissociative ionisation (of halomethanes, three hydrides and three carbonyls), ωB97M-V is off by a mean of 0.25 eV (2.1%), which passes the limit of 3% that was set beforehand, as do its trends."], "members": [{"member": "e⁻ + Nb(O)H → NbH⁺ + O + 2 e⁻ (X = H)", "note": "ωB97M-V is 0.39 eV from CCSD(T) for this value, so the main value is unsure. CCSD(T) is unsure, since its triples move it by 0.75 eV for this value.", "ωB97M-V": 14.41, "PBE0-D3(BJ)": 14.5, "r²SCAN-D4": 14.86, "B2GP-PLYP-D3(BJ)": 14.78, "CCSD(T)": 14.81}, {"member": "e⁻ + Nb(O)Me → NbMe⁺ + O + 2 e⁻ (X = Me)", "note": "ωB97M-V is 0.37 eV from CCSD(T) for this value, so the main value is unsure. CCSD(T) is unsure, since its triples move it by 0.69 eV for this value.", "ωB97M-V": 14.08, "PBE0-D3(BJ)": 14.11, "r²SCAN-D4": 14.41, "B2GP-PLYP-D3(BJ)": 14.43, "CCSD(T)": 14.45}, {"member": "e⁻ + NbOF → NbF⁺ + O + 2 e⁻ (X = F)", "note": "ωB97M-V is 0.45 eV from CCSD(T) for this value, so the main value is unsure. CCSD(T) is unsure, since its triples move it by 0.68 eV for this value. Its own record has more doubts.", "ωB97M-V": 14.56, "PBE0-D3(BJ)": 14.64, "r²SCAN-D4": 14.95, "B2GP-PLYP-D3(BJ)": 14.98, "CCSD(T)": 15.01}, {"member": "e⁻ + NbOCl → NbCl⁺ + O + 2 e⁻ (X = Cl)", "note": "CCSD(T) is unsure, since its triples move it by 0.60 eV for this value.", "ωB97M-V": 14.58, "PBE0-D3(BJ)": 14.54, "r²SCAN-D4": 14.84, "B2GP-PLYP-D3(BJ)": 14.83, "CCSD(T)": 14.81}, {"member": "e⁻ + NbOBr → NbBr⁺ + O + 2 e⁻ (X = Br)", "ωB97M-V": 14.54, "PBE0-D3(BJ)": 14.47, "r²SCAN-D4": 14.75, "B2GP-PLYP-D3(BJ)": 14.75, "CCSD(T)": 14.75}, {"member": "e⁻ + NbO(NH2) → Nb(NH2)⁺ + O + 2 e⁻ (X = NH2, amido)", "note": "ωB97M-V is 0.43 eV from CCSD(T) for this value, so the main value is unsure. CCSD(T) is unsure, since its triples move it by 0.67 eV for this value.", "ωB97M-V": 13.65, "PBE0-D3(BJ)": 13.68, "r²SCAN-D4": 14.07, "B2GP-PLYP-D3(BJ)": 14.04, "CCSD(T)": 14.08}, {"member": "e⁻ + NbO(OH) → Nb(OH)⁺ + O + 2 e⁻ (X = OH, hydroxo)", "ωB97M-V": 13.85, "PBE0-D3(BJ)": 13.85, "r²SCAN-D4": 14.17, "B2GP-PLYP-D3(BJ)": 14.14, "CCSD(T)": 14.11}, {"member": "e⁻ + NbO(OMe) → Nb(OMe)⁺ + O + 2 e⁻ (X = OMe, methoxo)", "ωB97M-V": 13.48, "PBE0-D3(BJ)": 13.44, "r²SCAN-D4": 13.74, "B2GP-PLYP-D3(BJ)": 13.71, "CCSD(T)": 13.7}], "agreement": {"margin": 0.05, "all methods": {"on_each_member's_sign": {"agree": 8, "disagree": 0}, "on_each_pair's_order": {"agree": 22, "disagree": 1, "too_close_to_tell": 5}}, "PBE0-D3(BJ) against ωB97M-V": {"on_each_member's_sign": {"agree": 8, "disagree": 0}, "on_each_pair's_order": {"agree": 23, "disagree": 0, "too_close_to_tell": 5}, "mean_difference": 0.01, "mean_absolute_difference_as_percent_of_the_mean_size": 0.3, "mean_absolute_difference_in_changes_between_members_as_percent_of_their_mean_size": 13.4}, "r²SCAN-D4 against ωB97M-V": {"on_each_member's_sign": {"agree": 8, "disagree": 0}, "on_each_pair's_order": {"agree": 23, "disagree": 1, "too_close_to_tell": 4}, "mean_difference": 0.33, "mean_absolute_difference_as_percent_of_the_mean_size": 2.3, "mean_absolute_difference_in_changes_between_members_as_percent_of_their_mean_size": 19.7}, "B2GP-PLYP-D3(BJ) against ωB97M-V": {"on_each_member's_sign": {"agree": 8, "disagree": 0}, "on_each_pair's_order": {"agree": 23, "disagree": 0, "too_close_to_tell": 5}, "mean_difference": 0.314, "mean_absolute_difference_as_percent_of_the_mean_size": 2.2, "mean_absolute_difference_in_changes_between_members_as_percent_of_their_mean_size": 18.4}, "CCSD(T) against ωB97M-V": {"on_each_member's_sign": {"agree": 8, "disagree": 0}, "on_each_pair's_order": {"agree": 22, "disagree": 1, "too_close_to_tell": 5}, "mean_difference": 0.321, "mean_absolute_difference_as_percent_of_the_mean_size": 2.3, "mean_absolute_difference_in_changes_between_members_as_percent_of_their_mean_size": 22.9}}}, {"quantity": "the threshold at 0 K of dissociative attachment, with the electron on what remains, in eV", "methods_and_checks": ["A threshold is the least energy that an electron has to bring for the parts at rest, with no barrier or resonance calculated, and a negative one means that the step gives out energy. Single points in PySCF, in a triple-zeta basis with diffuse functions (quadruple zeta for CCSD(T)), on ωB97X-D3(BJ) structures, with a shared spin–orbit shift and, unless the value is vertical, zero-point energy. A member may never have been made. Each ion has the lowest form that any start reached. Other isomers weren't searched for, and may lie lower. Thresholds of attachment aren't checked against measurements."], "members": [{"member": "e⁻ + Nb(O)H → NbH⁻ + O (X = H)", "note": "The methods disagree on the spin of NbH⁻: the sextet is lower in PBE0-D3(BJ) and r²SCAN-D4, by up to 0.25 eV. The relaxed NbH⁻ is taken as the quartet in every method. In the reference determinant of B2GP-PLYP-D3(BJ), NbH⁻ is a mixture of spins (⟨S²⟩ is 4.09, against 3.75 for a pure quartet), which makes B2GP-PLYP-D3(BJ) less sure.", "ωB97M-V": 6.77, "PBE0-D3(BJ)": 6.83, "r²SCAN-D4": 7.07, "B2GP-PLYP-D3(BJ)": 7.18, "CCSD(T)": 6.92}, {"member": "e⁻ + Nb(O)Me → NbMe⁻ + O (X = Me)", "note": "The methods disagree on the spin of NbMe⁻: the sextet is lower in PBE0-D3(BJ) and r²SCAN-D4, by up to 0.17 eV. The relaxed NbMe⁻ is taken as the quartet in every method. In the reference determinant of B2GP-PLYP-D3(BJ), NbMe⁻ is a mixture of spins (⟨S²⟩ is 4.17, against 3.75 for a pure quartet), which makes B2GP-PLYP-D3(BJ) less sure.", "ωB97M-V": 6.8, "PBE0-D3(BJ)": 6.86, "r²SCAN-D4": 7.12, "B2GP-PLYP-D3(BJ)": 7.22, "CCSD(T)": 6.95}, {"member": "e⁻ + NbOF → NbF⁻ + O (X = F)", "note": "The methods disagree on the spin of NbF⁻: the sextet is lower in r²SCAN-D4, by up to 0.13 eV. The relaxed NbF⁻ is taken as the quartet in every method.", "ωB97M-V": 6.43, "PBE0-D3(BJ)": 6.53, "r²SCAN-D4": 6.85, "B2GP-PLYP-D3(BJ)": 6.83, "CCSD(T)": 6.57}, {"member": "e⁻ + NbOCl → NbCl⁻ + O (X = Cl)", "note": "CCSD(T) is unsure, since its triples move it by 0.63 eV for this value. The quartet of NbCl⁻ lies too close to its sextet to be sure of its spin.", "ωB97M-V": 6.39, "PBE0-D3(BJ)": 6.18, "r²SCAN-D4": 6.38, "B2GP-PLYP-D3(BJ)": 6.76, "CCSD(T)": 6.6}, {"member": "e⁻ + NbOBr → NbBr⁻ + O (X = Br)", "note": "CCSD(T) is unsure, since its triples move it by 0.63 eV for this value. The quartet of NbBr⁻ lies too close to its sextet to be sure of its spin.", "ωB97M-V": 6.3, "PBE0-D3(BJ)": 6.08, "r²SCAN-D4": 6.28, "B2GP-PLYP-D3(BJ)": 6.66, "CCSD(T)": 6.5}, {"member": "e⁻ + NbO(NH2) → Nb(NH2)⁻ + O (X = NH2, amido)", "note": "In the reference determinant of B2GP-PLYP-D3(BJ), Nb(NH2)⁻ is a mixture of spins (⟨S²⟩ is 4.11, against 3.75 for a pure quartet), which makes B2GP-PLYP-D3(BJ) less sure.", "ωB97M-V": 6.63, "PBE0-D3(BJ)": 6.65, "r²SCAN-D4": 6.96, "B2GP-PLYP-D3(BJ)": 7.02, "CCSD(T)": 6.73}, {"member": "e⁻ + NbO(OH) → Nb(OH)⁻ + O (X = OH, hydroxo)", "ωB97M-V": 6.64, "PBE0-D3(BJ)": 6.7, "r²SCAN-D4": 7.0, "B2GP-PLYP-D3(BJ)": 7.03, "CCSD(T)": 6.76}, {"member": "e⁻ + NbO(OMe) → Nb(OMe)⁻ + O (X = OMe, methoxo)", "ωB97M-V": 6.71, "PBE0-D3(BJ)": 6.77, "r²SCAN-D4": 7.06, "B2GP-PLYP-D3(BJ)": 7.13, "CCSD(T)": 6.84}], "agreement": {"margin": 0.05, "all methods": {"on_each_member's_sign": {"agree": 8, "disagree": 0}, "on_each_pair's_order": {"agree": 24, "disagree": 0, "too_close_to_tell": 4}}, "PBE0-D3(BJ) against ωB97M-V": {"on_each_member's_sign": {"agree": 8, "disagree": 0}, "on_each_pair's_order": {"agree": 25, "disagree": 0, "too_close_to_tell": 3}, "mean_difference": -0.00875, "mean_absolute_difference_as_percent_of_the_mean_size": 1.5, "mean_absolute_difference_in_changes_between_members_as_percent_of_their_mean_size": 59.4}, "r²SCAN-D4 against ωB97M-V": {"on_each_member's_sign": {"agree": 8, "disagree": 0}, "on_each_pair's_order": {"agree": 24, "disagree": 0, "too_close_to_tell": 4}, "mean_difference": 0.256, "mean_absolute_difference_as_percent_of_the_mean_size": 4.0, "mean_absolute_difference_in_changes_between_members_as_percent_of_their_mean_size": 81.4}, "B2GP-PLYP-D3(BJ) against ωB97M-V": {"on_each_member's_sign": {"agree": 8, "disagree": 0}, "on_each_pair's_order": {"agree": 24, "disagree": 0, "too_close_to_tell": 4}, "mean_difference": 0.395, "mean_absolute_difference_as_percent_of_the_mean_size": 6.0, "mean_absolute_difference_in_changes_between_members_as_percent_of_their_mean_size": 11.8}, "CCSD(T) against ωB97M-V": {"on_each_member's_sign": {"agree": 8, "disagree": 0}, "on_each_pair's_order": {"agree": 25, "disagree": 0, "too_close_to_tell": 3}, "mean_difference": 0.15, "mean_absolute_difference_as_percent_of_the_mean_size": 2.3, "mean_absolute_difference_in_changes_between_members_as_percent_of_their_mean_size": 19.8}}}]}